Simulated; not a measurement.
{"property": "XPS core-level shifts at a defect", "host": "germanium", "formula": "Ge", "space_group": "Fd-3m", "defect": "In on a site of Ge next to a vacancy of Ge", "symbol": "In_Ge–v_Ge(-1)", "charge": -1, "series": ["Core-level shifts of In in germanium", "Core-level shifts of the host's atoms around a guest on a site of Ge next to a vacancy of Ge in germanium"], "method": "Every value is calculated by DFT, and not measured, in the plane-wave PAW program VASP 6.6.1. The cell has 216 sites, on the measured lattice (at 298 K, doi:10.1107/S0021889875010965), with one mean-value k-point, a cutoff of 410 eV, a finer grid for the density than usual and the PAW files Ge_GW and In_d. The Ge that gets a hole has Ge_d_GW instead, whose d shell is in the valence, both with the hole and without, but not in the relaxation or the table of atoms. The start is the lowest state of this charge in an earlier search of many sites, shapes and spins, in r²SCAN and HSE06. Its relaxation is in the meta-GGA r²SCAN, as a closed shell. That state's bonds, charges and core levels are used to choose at most three atoms, within 5.5 Å of the defect. On that structure, r²SCAN, the screened hybrid HSE06 and the GGA PBEsol give each one's binding energy as the difference of two total energies (ΔSCF), without and with a whole core hole. Its electron leaves the cell, the valence electrons relax, and the atoms and the other core electrons are held. The hole has no spin, and there is no spin–orbit coupling. Such an energy holds a constant of the PAW file, so only its shift is given, from a reference in the same supercell. Our own code aligns each cell with the perfect one by its far atoms' core levels, and takes out the potential of a charged defect's images, as Kumagai and Oba's point charges (Phys. Rev. B 89, 195205) in the crystal's calculated static permittivity. Bader charges are from critic2, with the smooth valence density summed in the whole density's basins, so they can differ from all-electron ones. The warm-ups start from neutral atoms' density, which in a charged cell draws a harmless warning from VASP's mixer (BRMIX).", "definitions": "A positive shift is to a higher binding energy. It's that between two peaks of one sample, with one Fermi level, in the limit of few defects. A defect that moves the Fermi level also moves all the peaks together, which isn't counted. A charged defect's own potential is counted, with no screening by free carriers or by a nearby defect of the other sign. The initial-state part is from the Kohn–Sham core level in the ground state, and the screening part is the rest, which is negative where the electrons screen the hole better than at the reference. The final state is the one that an SCF with a closed shell reached, and there are no satellites, widths or intensities. Few atoms lie beside a dilute defect, so a shift doesn't show that its peak could be seen. A small v is a vacancy.", "lab_check": "This method missed its lab check, whose mark was a mean miss of 25%. On 36 shifts of a host's atom with one or two known bonds changed, r²SCAN's mean miss was 0.63 eV, or 56% of the measured shifts' mean size (59% in HSE06 and 52% in PBEsol). Of the 34 that were measured at 0.3 eV or more, it gave 33 the right sign and 1 almost no shift, but it gave the smaller shift of Si–H in silicon the wrong sign. All are lines of O, C, Si, Ge or As, so no metal's line was checked, and none was measured at a lone defect in a bulk crystal. They are of the same bond at a surface, at an interface or in a film, where its strain, screening and charge differ. Our shift was too large in 13 of the 14 where our defect was charged (mostly O–H), and too small in 15 of the 22 where it was neutral. On 6 shifts between two forms of a guest, mostly in heavily doped or implanted samples, r²SCAN's mean miss was 2.55 eV (89%), with every sign right. Most of that miss is from two shifts in SiO₂ between forms of opposite charge, which it made about 2.5 times too large.", "known_error": "In our tests in r²SCAN, a cell about twice as large moved 35 shifts at 16 charged defects by a mean 0.02 eV (1.5% of their mean size) and at most 0.08, and 12 shifts at 6 neutral ones by a mean 0.04 eV (6%) and at most 0.15, at a deep defect in silicon. A cutoff of 600 eV with harder PAW files for the light elements moved 20 shifts by a mean 0.01 eV (0.7%). Like atoms' core levels in the perfect cells differ by up to 0.04 eV, and mostly by under 0.01, so a shift of under 0.1 eV means little. Searching 61 defects again, with three times the random moves, found a lower state at 7 of their 183 stable charges (4%).", "notes": ["In the search for starts, another spin was too close to this closed shell to tell which is lower.", "With one k-point, atoms that should be alike beside a deep defect in silicon can differ in their places and shifts, and the most shifted of them is the one given. This host's narrow gap probably gives it the same error."], "lines": [{"line": "In 3d", "atom": "In1", "which": "the defect's own In", "neighbours_in_r²SCAN": "6 Ge at 2.83 to 2.88 Å", "Bader_charge_in_r²SCAN_e": 0.55, "against": "the line of In_Ge(-1) in the same crystal", "note": "With the hole the far atoms feel only part of the charge that they do of a hole in the perfect crystal (70% in r²SCAN and 59% in PBEsol). So some charge may have fallen towards that hole, or another final state may lie close by, and this shift is less sure.", "shift_eV": {"r²SCAN": 0.38, "HSE06": 0.46, "PBEsol": 0.27}, "agreement_between_methods": "The three methods agree on the sign. They span 0.19 eV, or 51% of their mean size.", "parts_in_r²SCAN_eV": {"initial_state": 0.45, "screening": -0.07}, "alignment_and_images_included_in_r²SCAN_eV": -0.07, "reference_sites_in_r²SCAN": [{"neighbours": "4 Ge at 2.55 to 2.56 Å", "Bader_charge_e": 0.38}]}, {"line": "Ge 2p", "atom": "Ge2", "which": "the Ge whose bonds the defect changes most, or one of several such, which is on or near a site of its own, 2.2 Å from the nearest part of the defect", "neighbours_in_r²SCAN": "3 Ge at 2.46 to 2.49 Å and 1 In at 2.83 Å", "Bader_charge_in_r²SCAN_e": -0.09, "against": "the line of Ge in the perfect crystal", "note": "With the hole the far atoms feel only part of the charge that they do of a hole in the perfect crystal (50% in r²SCAN). So some charge may have fallen towards that hole, or another final state may lie close by, and this shift is less sure.", "shift_eV": {"r²SCAN": -0.79, "HSE06": -0.79, "PBEsol": -0.72}, "agreement_between_methods": "The three methods agree on the sign. They span 0.07 eV, or 9% of their mean size.", "parts_in_r²SCAN_eV": {"initial_state": -0.7, "screening": -0.09}, "alignment_and_images_included_in_r²SCAN_eV": -0.18, "reference_sites_in_r²SCAN": [{"neighbours": "4 Ge at 2.45 Å", "Bader_charge_e": 0.0}]}], "structure_in_r²SCAN": {"shape": "One In lies between the sites, with 6 Ge at 2.83 to 2.88 Å. A 4-fold site of Ge is empty, 1.23 Å from the In. A 4-fold site of Ge is empty, 1.22 Å from the In. The two empty sites are 2.45 Å apart.", "largest_force_eV_per_Å": 0.02, "triplet_above_the_closed_shell_at_this_structure_and_k_point_eV": 0.29, "nearest_and_most_shifted_atoms": {"columns": "atom, x, y and z (Å from the defect's middle), Bader charge (e), and initial-state shift (eV; Ge 2p and In 3d) from its own site in the perfect crystal, or for one of the defect's own atoms from its reference. The initial-state shifts of Ge are rough here, with the d shell frozen, which has moved them by up to 0.6 eV, or more than their size", "rows": ["In1 0.001 -0.001 -0.002 +0.55 +0.45", "Ge2 -1.941 -0.669 1.945 -0.09 -0.65", "Ge3 1.943 0.672 -1.946 -0.09 -0.65", "Ge4 1.954 -1.986 0.723 -0.07 -0.26", "Ge5 -1.954 1.987 -0.720 -0.07 -0.26", "Ge6 0.719 1.990 1.958 -0.07 -0.25", "Ge7 -0.721 -1.989 -1.959 -0.07 -0.25", "Ge8 3.435 -3.436 -0.664 +0.00 -0.09", "Ge9 -3.436 3.437 0.667 +0.00 -0.09", "Ge10 -0.668 3.439 3.438 +0.00 -0.09", "Ge11 0.667 -3.438 -3.437 +0.00 -0.09", "Ge12 -3.440 0.641 3.442 +0.01 -0.21", "Ge13 3.441 -0.640 -3.441 +0.01 -0.21", "Ge14 2.122 0.709 3.524 -0.02 -0.28", "Ge15 -2.124 -0.708 -3.523 -0.02 -0.28", "Ge16 -3.523 0.709 -2.124 -0.02 -0.28", "Ge17 -3.525 -2.135 0.757 -0.02 -0.42", "Ge18 3.525 2.136 -0.755 -0.02 -0.42", "Ge19 -0.756 -2.136 3.528 -0.02 -0.43", "Ge20 0.755 2.137 -3.526 -0.02 -0.43", "Ge21 0.707 -3.533 2.153 -0.03 -0.36", "Ge22 -0.707 3.534 -2.151 -0.03 -0.36"]}, "references": {"In_Ge(-1)": "One In lies on a 4-fold site of Ge, with 4 Ge at 2.55 to 2.56 Å."}, "primitive_cell_Å": ["0.0000 2.8289 -2.8289", "-2.8285 -2.8288 0.0000", "0.0000 2.8289 2.8289"], "supercell_matrix": [[3, 6, 3], [3, 0, 3], [3, 0, -3]], "nearest_image_Å": 17}, "run_times": ["r²SCAN relaxation in VASP, with core levels and a triplet's single point, 2 runs (215 to 216 atoms): 946 to 1,007 s each on 16 vCPUs (AMD EPYC).", "r²SCAN relaxation of the perfect cell in VASP, with core levels (216 atoms): 403 s on 16 vCPUs (AMD EPYC).", "r²SCAN single point in VASP, and its Bader charges in critic2, 3 runs (215 to 216 atoms): 792 to 1,464 s each on 16 vCPUs (AMD EPYC, Intel Xeon).", "r²SCAN single points without a core hole and with each, in VASP, from a semilocal warm-up, 4 runs (215 to 216 atoms): 848 to 2,244 s each on 16 vCPUs (AMD EPYC, Intel Xeon).", "HSE06 single point without a core hole, in VASP, from a semilocal warm-up, 5 runs (215 to 216 atoms): 1,335 to 2,572 s each on 16 vCPUs (AMD EPYC, Intel Xeon).", "HSE06 single point with a core hole, in VASP, from a semilocal warm-up, 4 runs (215 to 216 atoms): 1,995 to 2,266 s each on 16 vCPUs (AMD EPYC).", "PBEsol single points without a core hole and with each, in VASP, from a semilocal warm-up, 4 runs (215 to 216 atoms): 379 to 966 s each on 16 vCPUs (AMD EPYC, Intel Xeon).", "PBEsol single point without a core hole, in VASP, from a semilocal warm-up (216 atoms): 180 s on 16 vCPUs (AMD EPYC)."]}